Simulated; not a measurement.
{"formula": "SrZnHf2N4", "space_group": "Cmcm", "property": "large polarons", "method": {"name": "r²SCAN, by Fröhlich's model and Feynman's solution of it, from the band masses, the Born charges and the vibrations at Γ", "program": "dft", "known_error": "In our tests on six simple semiconductors and halides, the electrons' coupling lay within 20% of the value that follows from measurements in five (listed by Devreese, arXiv:cond-mat/0004497) and was half of it in CuCl (whose measured phonon we took from memory), and holes, edges of d or f bands and compounds of Pb, Bi or Po weren't tested."}, "notes": ["Spin–orbit coupling is left out. Where an edge is made of the levels of Hf, other than s levels, it can change that carrier's mass severalfold, and the other values change with the mass.", "Masses are in electron masses, at the polar phonons' energy from each band edge, and α is the Fröhlich coupling. The model leaves out short-range forces, which can trap a carrier whatever its α.", "Here k is in the reciprocal vectors of the cell that is given."], "caution": "Some of these results are doubtful; see the notes after them.", "values": {"electron_frohlich_coupling": 1.39, "electron_polaron_binding_meV": 87, "electron_polaron_mass_m_e": 0.75, "hole_frohlich_coupling": 1.34, "hole_polaron_binding_meV": 84, "hole_polaron_mass_m_e": 0.98, "mean_longitudinal_polar_phonon_meV": 62}, "structure": {"cell": {"a": 3.307, "b": 11.067, "c": 11.354}, "sites": [["Sr", "4c", 0, 0.1017, 0.25], ["Zn", "4c", 0, 0.834, 0.25], ["Hf", "8f", 0, 0.3661, 0.0506], ["N", "4a", 0, 0, 0], ["N", "4c", 0, 0.4301, 0.25], ["N", "8f", 0, 0.2585, 0.6022]], "relaxed_in": "r²SCAN", "starting_structure": "a calculated one from the Alexandria database"}, "ground_state": {"method": "r²SCAN", "program": "dft", "energy_above_hull_meV_per_atom": 0, "magnetic_order": "none"}, "notes_on_the_results": {"notes": ["ε∞ is 7.80 and ε₀ is 72.5, and 1/ε∞ − 1/ε₀, as a mean over directions, is 0.114. The longitudinal polar modes that screen most lie between 45 and 92 meV.", "Electrons, at the zone-boundary point k = (0, 1, 0): the conductivity mass is 0.56, and α uses ⟨√m⟩² = 0.64. Summed over the polar modes, α is 1.39, and with a mean phonon of 61 meV the length √(ħ/2mω) is 9.8 Å. The polaron is bound by 87.1 meV, and its mass is 0.75. With the band's anisotropy, the coupling adds to the polaron's mass, to first order, as α = 1.62 would in a round band. By direction and band, the masses run from about 0.29 to 1.4 or more, so one mass stands for them only roughly.", "Holes, at Γ: the conductivity mass is 0.74, and α uses ⟨√m⟩² = 0.60. Summed over the polar modes, α is 1.34, and with a mean phonon of 62 meV the length √(ħ/2mω) is 10.2 Å. The polaron is bound by 84.2 meV, and its mass is 0.98. With the band's anisotropy, the coupling adds to the polaron's mass, to first order, as α = 1.57 would in a round band. By direction and band, the masses run from about 0.22 to 1.0 or more, so one mass stands for them only roughly. Another valley at a point near k = (0, 0.55, 0.02), 0.12 eV further from the gap, is left out.", "Each band within 0.12 eV of an edge is calculated out to 0.4 Å⁻¹ from it, and interpolated smoothly between the calculated directions. The conductivity mass is from the carriers' mean squared speed in those bands, by Boltzmann's weights. Their kT is set to two fifths of the phonons' energy, so that a parabolic band's current would be carried at that energy.", "For the coupling and the range of masses, a band is taken as a parabola in each direction, which understates α and the polaron's mass where it flattens further out. Where it doesn't reach the phonons' energy, the parabola is fitted where it comes nearest to that, and is rough. In the coupling, a split-off band counts by its Boltzmann factor at 300 K, or is left out if it's over 0.04 eV away and flat in some direction. A polaron's mass is the conductivity mass times the factor that Feynman's whole solution gives for the ellipsoid that best fits its band.", "With so narrow a calculated gap, ε∞ and a light band's mass can be far off, and the polarons' values with them.", "The remaining notes are on the crystal's structure and ground state.", "At its size, the gap in r²SCAN is typically 20 to 40% too narrow, by our tests, and can be under half the real one."]}, "run_times": {"this_property": ["r²SCAN DFPT Γ-point phonons, permittivity and Born charges with their ground state (16 atoms, 180 k-points, further k-points of its own for the field's response): 2.4 min on 16 vCPUs (AMD EPYC).", "r²SCAN single point with band energies, 2 runs (16 atoms, 180 k-points, bands at 56 k-points): 12 to 15 s each on 16 vCPUs (AMD EPYC).", "r²SCAN single point with band energies, 3 runs (16 atoms, 180 k-points, bands at 10 k-points): 20 to 23 s each on 4 vCPUs (AMD EPYC), summing to 64 s.", "Together these used 49 vCPU-minutes."]}}